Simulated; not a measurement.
{"formula": "Pd4GaSi", "space_group": "Pnma", "property": "electric field gradients and quadrupole couplings", "method": {"name": "r²SCAN", "program": "our DFT code", "known_error": "In our tests on 74 crystals, 83 quadrupole couplings of various elements lay typically 10% from the measured ones, and within 25% four times in five, though small ones can be far off."}, "notes": ["The gradients are for atoms at rest. Vzz is the tensor's principal value of largest size. A coupling is the size of eQVzz/h, for the isotope's tabulated quadrupole moment Q (Stone, IAEA, INDC(NDS)-0833, 2021). A site's number counts its element's sites in the structure's order."], "caution": "Some of these results are doubtful; see the notes after them.", "structure": {"cell": {"a": 6.581, "b": 3.523, "c": 15.084}, "sites": [["Pd", "4c", 0.0074, 0.25, 0.0687], ["Pd", "4c", 0.0593, 0.25, 0.7872], ["Pd", "4c", 0.117, 0.25, 0.3486], ["Pd", "4c", 0.1382, 0.25, 0.5499], ["Ga", "4c", 0.2494, 0.25, 0.1917], ["Si", "4c", 0.2507, 0.25, 0.941]], "relaxed_in": "r²SCAN", "starting_structure": "a calculated one from the Alexandria database"}, "values": {"sites": {"Pd1": {"Vzz_1e21_V_per_m2": -4.03, "asymmetry": 0.81, "isotope": "105Pd", "quadrupole_coupling_size_MHz": 64.2, "highest_NQR_line_MHz": 17.5}, "Pd2": {"Vzz_1e21_V_per_m2": 2.29, "asymmetry": 0.5, "isotope": "105Pd", "quadrupole_coupling_size_MHz": 36.5, "highest_NQR_line_MHz": 10.5}, "Pd3": {"Vzz_1e21_V_per_m2": -3.81, "asymmetry": 0.24, "isotope": "105Pd", "quadrupole_coupling_size_MHz": 60.8, "highest_NQR_line_MHz": 18.0}, "Pd4": {"Vzz_1e21_V_per_m2": -3.44, "asymmetry": 0.09, "isotope": "105Pd", "quadrupole_coupling_size_MHz": 54.8, "highest_NQR_line_MHz": 16.4}, "Ga": {"Vzz_1e21_V_per_m2": 5.92, "asymmetry": 0.66, "Vzz_axis": "along b", "isotope": "69Ga", "quadrupole_coupling_size_MHz": 24.5, "highest_NQR_line_MHz": 13.1}, "Si": {"Vzz_1e21_V_per_m2": 1.02, "asymmetry": 0.45}}}, "ground_state": {"method": "r²SCAN", "program": "our DFT code", "energy_above_hull_meV_per_atom": 0, "magnetic_order": "none"}, "notes_on_the_results": {"notes": ["By Löwdin's projections, Ga's p orbital along the axis of Vzz holds 0.66 electrons, and the two across it 0.77 each on average. These counts move charge from anions to cations, so they compare only between sites with like neighbours, and to about 0.03 electron. In our tests an imbalance of under 0.2 electron followed the gradient poorly.", "The gradient at Pd1, Pd2, Pd3 and Pd4 is what is left of large parts that cancel. In our repeats of gradients over 0.3 × 10²¹ V/m² that passed our other checks, our DFT code's and VASP's sizes differed by over a quarter at 3 of 36 sites of Pd and 12 of 55 of Pt.", "At Pd1, Pd2, Pd3, Pd4 and Si, a coarser mesh of k-points may change the gradient by up to a quarter, or by 0.04 × 10²¹ V/m² where it is small.", "Where the asymmetry is near 1, Vzz's sign and axis say little."]}, "run_times": {"this_property": ["Our DFT code, r²SCAN single point with electric field gradients, 2 runs (24 atoms): 49 s (288 k-points) and 65 s (546 k-points) on 16 vCPUs (Intel Xeon).", "Our DFT code, r²SCAN single point (24 atoms, 288 k-points): 49 s on 16 vCPUs (Intel Xeon).", "Together these used 43 vCPU-minutes."]}}